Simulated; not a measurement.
{"fragment": "I", "formula": "I", "face": "tetragonal MoSi₂(112)", "about": "Part of a network of reactions for the thermal atomic layer deposition of MoSi2 on itself. The slab was cut from the crystal at rev-vdW-DF2's lattice (a = 3.215, c = 7.867 Å), and is 8.3 Å thick, with its lowest 57% of atoms held and Si outermost. In rev-vdW-DF2 it had the lowest surface energy of 19 endings of 9 low-index faces that aren't polar, each in its smallest cell, at chemical potentials midway between those of the film's equilibria with its two neighbouring solids. In rev-vdW-DF2's tests of this slab with Cl, CO and an adatom, a finer k-mesh than the energies' moved an energy of adsorption by up to 0.02 eV (1.8%), a wider cell (where the site was the same) by 0.03 eV (2.3%), and more held layers by 0.09 eV (7.4%), where the percentages are of those energies' mean size. Its outer atoms shift off their symmetric places, in patterns that lie within 0.02 eV a cell of one another. The film is taken to be this form of the crystal, though it may grow in another, or be amorphous.", "method": "Plane-wave PAW DFT. rev-vdW-DF2 made the structures and vibrations, from starts that learned potentials proposed, and r²SCAN+rVV10, optB88-vdW and RPBE are single points on those structures. optB88-vdW is close kin to rev-vdW-DF2, so their agreement shows little, and RPBE has no dispersion, so it binds large fragments too weakly. A star marks what is adsorbed. Each fragment is alone in its cell on a clean face, where a film that grows is crowded and rough. Energies are electronic, with no zero-point energy unless they say so. The slab is Mo24Si60, with its lowest 48 atoms held, in a cell of 1.24 nm² by 25 Å, with a dipole correction. Its k-mesh is 2×2 shifted for structures and 3×3 for energies, which are extrapolated from a Gaussian smearing of 0.2 eV. Each energy had a search for lower electronic states. rev-vdW-DF2's also tested for a magnet, and the other methods have spin only where it found one. Free molecules and solids were relaxed in rev-vdW-DF2 too, in cells and meshes of their own, and each method has one cutoff for them and the slab. Atoms count as bonded within 1.22 times the sum of their covalent radii plus 0.1 Å, and hollows of different stacking aren't told apart. Wavenumbers are with the slab held still, so by the reduced mass the stretch of a bond to one of its atoms is too low, by up to about half where that atom is much the lighter.", "search": "The learned potential PET-MAD relaxed 32 starts, which were made by docking it at random sites. Another learned potential relaxed 48 more starts. DFT relaxed 2 of the proposed structures.", "known_errors": ["Against 9 binding energies of H, O and small molecules on Ru, Rh and Ir, derived from measurements, the mean absolute error was 0.33 eV (29% of the mean size) in rev-vdW-DF2, 0.49 (43%) in r²SCAN+rVV10, 0.33 (29%) in optB88-vdW and 0.29 (25%) in RPBE. In rev-vdW-DF2, all of them were too strong. RPBE's error is mostly that of NH₃ and two alkanes, which it binds too weakly or not at all. In rev-vdW-DF2, 7 differences between them of over 0.2 eV (0.61 on average) were 25% off, and 100% had the right sign. So rev-vdW-DF2 missed our pass mark (0.2 eV and 25%, with differences under 50% off and 85% right in sign). Trends between faces are barely tested. No measured case had a halogen, a precursor or a large ligand, or was on Mo or a compound.", "A random 75 early fragments were searched again, about three times as hard and from another seed. In rev-vdW-DF2 that found a state over 0.1 eV lower (3% of a mean formation energy) in 6 of them, by at most 0.8 eV. The larger ones among them had had about 50 to 65 starts on PET-MAD, where later ones have 112."], "adsorption_energy_eV": {"reaction": "I(g) → I*", "unpaired_electrons_in_the_gas": 1, "rev-vdW-DF2": -2.72, "r²SCAN+rVV10": -2.79, "optB88-vdW": -2.73, "RPBE": -2.32, "range": "0.47 eV, 18% of their mean size (0.07 eV without RPBE)", "signs": "agree"}, "formation_energy_eV": {"reaction": "HI(g) → I* + 0.5 H2(g)", "rev-vdW-DF2": -1.59, "r²SCAN+rVV10": -1.7, "optB88-vdW": -1.65, "RPBE": -1.29, "range": "0.41 eV, 26% of their mean size (0.11 eV without RPBE)", "signs": "agree"}, "desorption": {"about": "Whole, by detailed balance with an ideal gas, assuming that every collision sticks with no barrier, on 15 sites a nm². It may react sooner. The adsorbate's atoms vibrate harmonically on a rigid slab, with imaginary modes and those under 50 cm⁻¹ raised to that, which understates the entropy of what is loosely bound.", "°C": [200, 300, 400], "rev-vdW-DF2_zero_point_change_on_adsorbing_eV": 0.01, "free_energy_of_adsorption_at_10_Pa_eV": {"rev-vdW-DF2": [-1.73, -1.52, -1.32], "r²SCAN+rVV10": [-1.8, -1.6, -1.4], "optB88-vdW": [-1.74, -1.54, -1.33], "RPBE": [-1.33, -1.13, -0.93]}, "log10_rate_constant_per_s": {"rev-vdW-DF2": [-14.5, -9.6, -6.1], "r²SCAN+rVV10": [-15.4, -10.2, -6.7], "optB88-vdW": [-14.7, -9.7, -6.2], "RPBE": [-10.3, -6.1, -3.2], "range": [5.1, 4.1, 3.5], "range_without_RPBE": [0.9, 0.6, 0.6]}}, "in_rev-vdW-DF2": {"bonded": "I to 1 Si", "bonds_to_the_slab_Å": {"I1–Si(s)": [2.52]}, "bader_charge_e": -0.46, "work_function_eV": {"clean": 4.58, "with_it": 4.85}, "largest_move_of_a_slab_atom_Å": 0.11, "wavenumbers_cm-1": "28 31 132", "structure_Å": "I1 0.00 0.00 2.63; Si(s) 0.03 -0.09 0.11"}, "run_times": ["a search for a fragment's poses with the learned potential PET-MAD (85 atoms): 69 s on 16 vCPUs (AMD EPYC).", "relaxations with a learned potential, and not DFT (85 atoms): 4 s on one shared H100.", "rev-vdW-DF2 relaxation of a slab, 3 runs (84 to 85 atoms): 23 to 115 s each on 16 vCPUs (AMD EPYC).", "rev-vdW-DF2 single point on a slab, with a search for lower electronic states, 3 runs (84 to 85 atoms): 16 to 241 s each on 16 vCPUs (AMD EPYC).", "r²SCAN+rVV10 single point on a slab, with a search for lower electronic states, 2 runs (84 to 85 atoms): 92 to 116 s each on 16 vCPUs (AMD EPYC).", "optB88-vdW single point on a slab, with a search for lower electronic states, 2 runs (84 to 85 atoms): 29 to 44 s each on 16 vCPUs (AMD EPYC).", "RPBE single point on a slab, with a search for lower electronic states, 2 runs (84 to 85 atoms): 41 to 43 s each on 16 vCPUs (AMD EPYC).", "rev-vdW-DF2 force constants of an adsorbate by finite differences in the DFT code (85 atoms): 117 s on 16 vCPUs (AMD EPYC)."]}